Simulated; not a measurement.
{"formula": "Y2CuO4", "space_group": "Cmce", "property": "band gap", "method": {"name": "HSE06, without phonons or spin–orbit coupling", "program": "dft", "known_error": "In our tests on nine magnetic oxides of copper, HSE06's gap was always wider than the measured one, by 1.4 eV on average."}, "notes": ["Excitations within a partly filled d shell can absorb light far below this gap.", "Coordinates of k are in the reciprocal axes of the conventional cell.", "The remaining notes are on the crystal's structure and ground state.", "r²SCAN can choose the wrong magnetic order, or give one to a crystal that really has none."], "values": {"band_gap_eV": 2.83, "gap_type": "indirect", "valence_top_at": "zone-boundary point k = (1, 0, 0.5)", "conduction_bottom_at": "zone-boundary point k = (0.5, 0.5, 0.5)", "least_direct_gap_eV": 3.43, "least_direct_gap_at": "zone-boundary point k = (0.5, 0.5, 0.5)", "sizes_of_the_largest_moments_within_atomic_spheres_μB": {"Cu": 0.66}}, "structure": {"cell": {"a": 11.766, "b": 5.454, "c": 5.451}, "sites": [["Y", "8d", 0.3467, 0, 0], ["Cu", "4a", 0, 0, 0], ["O", "8e", 0.25, 0.2416, 0.25], ["O", "8f", 0, 0.2058, 0.7064]], "relaxed_in": "r²SCAN", "starting_structure": "a calculated one from the Materials Project"}, "ground_state": {"method": "r²SCAN", "program": "dft", "energy_above_hull_meV_per_atom": 19, "band_gap_eV": 0.72, "magnetic_order": "antiferromagnetic"}, "notes_on_the_results": {"notes": ["The remaining notes are on the crystal's structure and ground state.", "An estimate puts this formula's other structure higher. It rests on a stored DFT result in the DFT code's r²SCAN+rVV10, shifted by a fit to the scale of the DFT code's r²SCAN. Only the shift depends on a structure that a learned potential relaxed."]}, "run_times": {"this_property": ["HSE06 single point with band energies (14 atoms, 36 k-points, bands at 4 k-points, spin-polarised): 2.2 min on 16 vCPUs (AMD EPYC)."]}}